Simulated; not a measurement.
{"title": "Later ligand exchange, on amorphous SiO₂ with 4.1 OH per nm²: first SiPh(OMe)₃ binds at O–H and loses OMe as MeOH; and in this step the grafted group loses OMe as MeOH to another O–H", "sort": "later ligand exchange", "process": "Steps of this sort occur in an inhibitor's adsorption for area-selective deposition. These molecules and this surface are one of many combinations that were calculated for comparison, and need not be a working process.", "equation": "O–H* + O–SiPh(OMe)₂* → (O)₂SiPh(OMe)* + MeOH", "notation": "A star marks what is bound to the surface. The atoms before a grafted atom count the surface's hydrogens that its ligands have taken, and it may be bonded to more. Ph is phenyl and OMe is methoxo.", "surface": "amorphous SiO₂ with 4.1 OH per nm², carrying the product of O–H* + SiPh(OMe)₃ → O–SiPh(OMe)₂* + MeOH. Its Si atom is bonded to one O of the face's own", "molecules": ["SiPh(OMe)₃, trimethoxy(phenyl)silane", "MeOH, methanol"], "series": [{"series": "on amorphous SiO₂ with 4.1 OH per nm²: first a precursor of Si binds at O–H and loses OMe as MeOH; and in this step the grafted group loses OMe as MeOH to another O–H", "what_changes": "the rest of the precursor", "here": "SiPh(OMe)₃"}, {"series": "on amorphous SiO₂ with 4.1 OH per nm²: SiPh(OMe)₃ loses one OMe after another, the first as it arrives from the gas", "what_changes": "the number of ligands already lost", "here": 1}], "method": {"slab": "The slab was cut from a glass that the learned potential PET-MAD-S 1.6 quenched from the melt, and that r²SCAN+rVV10 relaxed to zero stress. Its lower part is held, and the cut bonds there are capped with H or OH. That potential chose which silanols to condense, and annealed the top, and r²SCAN+rVV10 then chose among several forms. This is one patch of 1.5 nm² of one glass, whose sites differ from each other and from other patches'. It has strained small rings, and hollows about 5 Å deep. The first exchange was kept to silanols with another Si's within 3.2 Å, so that a second is in reach. For this record DFT relaxed all but the 34 held atoms of the slab's 122 (Si₃₀C₈H₂₂O₆₂), in a periodic cell of 12.05 by 12.04 Å at 91° (1.45 nm²) that is 27.5 Å high.", "dft": "Plane-wave PAW DFT in our DFT code, with a cutoff of 540 eV (around which the plane waves fade out), the Γ point alone, Gaussian smearing of 0.01 eV and a dipole correction. Each gas is one molecule in a box, at the same cutoff. Structures were converged on r²SCAN+rVV10's own forces, to 0.03 eV/Å unless a doubt says otherwise, by our optimiser, in which a learned potential only chooses the next point. Each energy is then a single point with a search for lower electronic states, magnetic ones included. The values in HSE06-D3(BJ), rev-vdW-DF2, RPBE and ωB97M-V are such single points on r²SCAN+rVV10's structures, and not those methods' own minima or saddles. RPBE has no dispersion term, so can put a state that dispersion binds, as it does a large adsorbed molecule, far too high.", "search": "Paths were searched with the potential PET-MAD (PET-MAD-S 1.6, learned from r²SCAN without spin), with D3(BJ) added. From 4 choices of reacting atoms it relaxed 224 poses with the bonds half made, tried to climb from 32 of them to saddles, and drove the bonds from 20 other starts, and found 51 paths, repeats included. A second learned potential made 186 further searches for saddles. The path that is given began as the second potential's proposal. 10 of the lowest paths were then tried in DFT. The record gives one that runs downhill from the gas if there is one, and otherwise the lowest, preferring those without side reactions. Each saddle has a negative curvature in DFT, and was followed down on both sides. A lower path, or another reaction altogether, may exist.", "zero_point_terms": "They are harmonic, from the vibrations of 12 atoms at and around the reacting bonds, with all the others held. Each is for r²SCAN+rVV10's own states, and needn't suit a method whose value is between others.", "warnings": "The optimiser's points go through the program's interface for dynamics, which can warn of a trajectory's energy whenever the search jumps to an unrelated structure. A real change of electronic state at a given structure shows against its single point, and is then listed as a doubt."}, "known_errors": ["This sort of step missed our check against measurements. Against 4 measured apparent activation energies, of silanes with silica's OH and of water with Al–CH₃, with zero-point terms added, r²SCAN+rVV10 was off by 0.27 eV on average (31% of their mean size), and too low in 2. On the same structures the error was 0.26 eV (30%) in HSE06-D3(BJ), 0.28 eV (33%) in rev-vdW-DF2, 0.48 eV (56%) in RPBE. Of 5 differences over 0.3 eV between those cases, r²SCAN+rVV10 had the right sign in 3, and was off by 0.45 eV (55%) on average. One reference was measured in supercritical CO₂, and one is our slope through two measured rates. No barrier of a metal precursor, or on a nitride, was checked. As a rough test of energies, one molecule's ligand exchanges in r²SCAN+rVV10 released this share of a whole cycle's measured heat, which includes the film's condensation: 72% for Al₂O₃.", "In 97 random steps of this kind, searched with one potential, a second search with twice the tries found a path more than 0.1 eV lower, or one with no barrier, in 16, where barriers averaged 0.9 eV. Three slower ones hadn't ended, and neither search can find a mechanism that wasn't among its routes.", "On our structures, mostly of non-metals, VASP's single points repeated 133 of r²SCAN+rVV10's barriers to 0.008 eV on average (1% of their mean size), and 159 reaction energies to 0.012 eV (1%). A finer k-mesh moved such values by under 0.01 eV on average (under 1%), and by 0.17 eV at most.", "Energies are electronic ones, extrapolated to no smearing, with no zero-point, thermal or entropy terms and no spin–orbit coupling. They hold for this slab and coverage, and the slab's size wasn't varied for this case."], "doubts": ["Some of these results are doubtful; see the notes after them."], "reacting_bonds": {"site_and_mechanism": "at an OH bonded to one Si, with that group's own hydrogen", "bonds_to_form": ["H93–O119", "Si101–O92"], "bonds_to_break": ["O92–H93", "Si101–O119"]}, "outcome": "One saddle was found on the path.", "values": [{"quantity": "barrier"}, {"quantity": "reverse barrier"}, {"quantity": "reaction energy", "definition": "The energy of the products apart less that of the surface before the step. It's negative where the step releases energy. The surface after was relaxed from this path's end, and may not be in its lowest form.", "eV": {"r²SCAN+rVV10": 1.44, "HSE06-D3(BJ)": 1.49, "rev-vdW-DF2": 1.33, "RPBE": 0.54, "ωB97M-V": 1.46}, "agreement": "The slab's 4 methods with dispersion agree on the sign, and span 0.16 eV, or 11% of r²SCAN+rVV10's value. RPBE, without dispersion, has the same sign as r²SCAN+rVV10.", "zero_point_term_to_add_eV": {"r²SCAN+rVV10": -0.07}}, {"quantity": "reaction energy to the lowest product found", "definition": "The same equation's energy, to the lowest product of a separate search over sites and conformers, which a learned potential proposed and DFT relaxed. No path to that product was calculated. This case's series take this value. Its route or site, before it relaxed: at an OH bonded to one Si, with that group's own hydrogen.", "eV": {"r²SCAN+rVV10": 0.79, "HSE06-D3(BJ)": 0.88, "rev-vdW-DF2": 0.78, "RPBE": 0.03, "ωB97M-V": 0.8}, "agreement": "The slab's 4 methods with dispersion agree on the sign, and span 0.10 eV, or 13% of r²SCAN+rVV10's value."}, {"quantity": "reaction energy before anything leaves", "definition": "The energy of the path's end less that of the surface before the step.", "eV": {"r²SCAN+rVV10": 0.98, "HSE06-D3(BJ)": 1.12, "rev-vdW-DF2": 0.95, "RPBE": 0.82, "ωB97M-V": 1.0}, "agreement": "The slab's 4 methods with dispersion agree on the sign, and span 0.17 eV, or 17% of r²SCAN+rVV10's value. RPBE, without dispersion, has the same sign as r²SCAN+rVV10.", "zero_point_term_to_add_eV": {"r²SCAN+rVV10": -0.01}}, {"quantity": "desorption energy of what leaves", "definition": "The energy of the products apart less that of the path's end. It includes the surface's relaxation afterwards, and no barrier to it was searched for.", "eV": {"r²SCAN+rVV10": 0.45, "HSE06-D3(BJ)": 0.36, "rev-vdW-DF2": 0.38, "RPBE": -0.29, "ωB97M-V": 0.46}, "agreement": "The slab's 4 methods with dispersion agree on the sign, and span 0.10 eV, or 22% of r²SCAN+rVV10's value. RPBE, without dispersion, has the opposite sign to r²SCAN+rVV10.", "zero_point_term_to_add_eV": {"r²SCAN+rVV10": -0.05}}], "states": {"about": "All of these are r²SCAN+rVV10's, unless a key names another method. An atom's number is its place in the cell, and a bonded neighbour is any atom within about 1.3 times the sum of the covalent radii, which at a saddle can be a mere contact. Energies count from the surface before the step, with any arriving gas far away. An imaginary wavenumber is from DFT's curvature along a direction that the optimiser's model gave, so its size is a lower limit. Stiff vibrations are the harmonic ones above 1300 cm⁻¹, of the atoms around the reacting bonds alone. A slab's gap and edges are those of the whole thin slab at its k-points, surface states and underside included, so they aren't the material's own. Where a molecule has no bound empty level, its LUMO is a state of its box. The dipole is the whole cell's, and is positive where its positive end is on top.", "in_order": [{"state": "the surface before the step", "is": "a minimum", "energy_eV": 0.0, "lengths_Å": {"H93–O119": 1.8, "Si101–O92": 4.1, "O92–H93": 0.98, "Si101–O119": 1.65}, "stiff_vibrations_per_cm": [1483, 1496, 1502, 3022, 3096, 3131, 3507], "bonded_neighbours_Å": {"O92": "H93 0.98, Si71 1.61", "H93": "O92 0.98", "O119": "C118 1.44, Si101 1.65"}, "bader_charges_e": {"O92": -1.48, "H93": 0.64, "Si101": 3.23, "O119": -1.41}, "gap_eV": {"r²SCAN+rVV10": 4.88, "HSE06-D3(BJ)": 5.55}, "band_edges_from_the_vacuum_eV": {"r²SCAN+rVV10": {"highest_filled": -6.47, "lowest_empty": -1.59}, "HSE06-D3(BJ)": {"highest_filled": -6.87, "lowest_empty": -1.33}}, "dipole_e_Å": -0.21}, {"state": "the path's start", "is": "a minimum", "energy_eV": 0.12, "lengths_Å": {"H93–O119": 1.67, "Si101–O92": 3.8, "O92–H93": 0.98, "Si101–O119": 1.64}}, {"state": "the saddle", "is": "a saddle", "energy_eV": 1.76, "lengths_Å": {"H93–O119": 1.1, "Si101–O92": 2.2, "O92–H93": 1.33, "Si101–O119": 1.81}, "angles_deg": {"O92–H93–O119": 135, "Si101–O119–H93": 88, "H93–O92–Si101": 67, "O119–Si101–O92": 68}, "imaginary_wavenumber_per_cm": 515, "stiff_vibrations_per_cm": [1471, 1486, 1491, 2073, 3052, 3145, 3172], "bonded_neighbours_Å": {"O92": "Si71 1.62, Si101 2.20", "H93": "O119 1.10", "O119": "H93 1.10, C118 1.45, Si101 1.81"}, "bader_charges_e": {"O92": -1.55, "H93": 0.64, "Si101": 3.2, "O119": -1.33}, "gap_eV": {"r²SCAN+rVV10": 5.18, "HSE06-D3(BJ)": 5.9}, "dipole_e_Å": -0.13}, {"state": "the path's end", "is": "a minimum", "energy_eV": 0.98, "lengths_Å": {"H93–O119": 0.96, "Si101–O92": 1.67, "O92–H93": 2.55, "Si101–O119": 2.71}, "stiff_vibrations_per_cm": [1366, 1467, 1484, 1495, 3003, 3071, 3121, 3802], "bonded_neighbours_Å": {"O92": "Si71 1.63, Si101 1.67", "H93": "O119 0.96", "O119": "H93 0.96, C118 1.43"}, "bader_charges_e": {"O92": -1.67, "H93": 0.56, "Si101": 3.24, "O119": -1.12}, "gap_eV": {"r²SCAN+rVV10": 4.93, "HSE06-D3(BJ)": 5.72}, "dipole_e_Å": -0.11}, {"state": "the surface after the step", "is": "a minimum", "lengths_Å": {"Si101–O92": 1.66}, "bonded_neighbours_Å": {"O92": "Si71 1.63, Si101 1.66"}, "bader_charges_e": {"O92": -1.68, "Si101": 3.24}, "gap_eV": {"r²SCAN+rVV10": 5.01, "HSE06-D3(BJ)": 5.69}, "band_edges_from_the_vacuum_eV": {"r²SCAN+rVV10": {"highest_filled": -6.65, "lowest_empty": -1.64}, "HSE06-D3(BJ)": {"highest_filled": -7.07, "lowest_empty": -1.38}}, "dipole_e_Å": -0.17}, {"state": "the leaving gas", "is": "a molecule of CH₄O", "lengths_Å": {"H93–O119": 0.96}, "stiff_vibrations_per_cm": [1376, 1475, 1494, 1508, 2989, 3037, 3113, 3833], "bonded_neighbours_Å": {"H93": "O119 0.96", "O119": "H93 0.96, C118 1.42"}, "bader_charges_e": {"H93": 0.56, "O119": -1.11}, "homo_lumo_gap_eV": {"r²SCAN+rVV10": 6.42, "HSE06-D3(BJ)": 7.07}}]}, "structures": {"about": "Positions in Å of the reacting groups and the atoms that hold them, with the vacuum along +z. The slab is periodic in its plane, so two bonded atoms may be printed a cell apart. The minima and saddles are r²SCAN+rVV10's."}, "notes_on_the_results": {"doubts": ["Another proposed path, which might be lower, came to nothing in DFT. It reacted in another way first.", "Its energies include any strain of that, and may be far lower at a closer pair."]}, "run_times": ["search for the lowest product with the learned potential PET-MAD and D3(BJ), 2 runs (122 to 128 atoms): 743 to 1,372 s each on 16 vCPUs (AMD EPYC).", "first guesses at the step's saddles with the learned potential PET-MAD and D3(BJ), 2 runs (122 to 128 atoms): 516 to 718 s each on 16 vCPUs (AMD EPYC, Intel Xeon).", "relaxations with a learned potential, and not DFT, 2 runs (116 to 122 atoms): 23 to 75 s each on one shared H100.", "checks of the proposed structures with the learned potential PET-MAD and D3(BJ), 3 runs (122 to 128 atoms): 60 to 257 s each on 8 vCPUs (AMD EPYC).", "r²SCAN+rVV10 relaxation in our DFT code, with the learned potential PET-MAD choosing the steps, 11 runs (101 to 122 atoms): 30 to 89 s each on 16 vCPUs (AMD EPYC, Intel Xeon).", "r²SCAN+rVV10 single point in our DFT code, with a search for lower electronic states, 14 runs (101 to 122 atoms): 40 to 171 s each on 16 vCPUs (AMD EPYC, Intel Xeon).", "r²SCAN+rVV10 relaxation of a molecule in our DFT code, with the learned potential PET-MAD choosing the steps (27 atoms): 42 s on 16 vCPUs (AMD EPYC).", "r²SCAN+rVV10 single point of a molecule in our DFT code, with a search for lower electronic states (27 atoms): 62 s on 16 vCPUs (AMD EPYC).", "search for the step's paths with the learned potential PET-MAD and D3(BJ) (122 atoms): 3,906 s on 16 vCPUs (AMD EPYC).", "searches for saddles and their ends with a learned potential, and not DFT, 3 runs (122 atoms): 19 to 250 s each on one shared H100.", "turning groups about their bonds, with no energies: 2 s on 4 vCPUs (AMD EPYC).", "r²SCAN+rVV10 search for saddles and their ends in our DFT code, with the learned potential PET-MAD choosing the steps (122 atoms): 3,699 s on 16 vCPUs (AMD EPYC).", "r²SCAN+rVV10 relaxation of a molecule in our DFT code, with the learned potential PET-MAD choosing the steps, 2 runs (6 atoms): 30 to 35 s each on 8 vCPUs (AMD EPYC, Intel Xeon).", "r²SCAN+rVV10 single point of a molecule in our DFT code, with a search for lower electronic states, 2 runs (6 atoms): 22 to 32 s each on 8 vCPUs (AMD EPYC, Intel Xeon).", "rev-vdW-DF2 single point in our DFT code, with a search for lower electronic states, 2 runs (116 to 122 atoms): 40 to 74 s each on 16 vCPUs (AMD EPYC, Intel Xeon).", "RPBE single point in our DFT code, with a search for lower electronic states, 2 runs (116 to 122 atoms): 22 s each on 16 vCPUs (AMD EPYC).", "HSE06-D3(BJ) single point in our DFT code, with a search for lower electronic states, 2 runs (116 to 122 atoms): 12 to 13 s each on one H200.", "ωB97M-V single point in our DFT code, with a search for lower electronic states, 2 runs (116 to 122 atoms): 26 s each on one H200.", "rev-vdW-DF2 single point of a molecule in our DFT code, with a search for lower electronic states (6 atoms): 24 s on 8 vCPUs (Intel Xeon).", "RPBE single point of a molecule in our DFT code, with a search for lower electronic states (6 atoms): 14 s on 8 vCPUs (AMD EPYC).", "HSE06-D3(BJ) single point of a molecule in our DFT code, with a search for lower electronic states (6 atoms): 24 s on 8 vCPUs (AMD EPYC).", "ωB97M-V single point of a molecule in our DFT code, with a search for lower electronic states (6 atoms): 58 s on 8 vCPUs (AMD EPYC).", "rev-vdW-DF2 single points on 3 structures in our DFT code, with a search for lower electronic states (122 atoms): 156 s on 16 vCPUs (AMD EPYC).", "RPBE single points on 3 structures in our DFT code, with a search for lower electronic states (122 atoms): 62 s on 16 vCPUs (AMD EPYC).", "HSE06-D3(BJ) single points on 3 structures in our DFT code, with a search for lower electronic states (122 atoms): 42 s on one H200.", "ωB97M-V single points on 3 structures in our DFT code, with a search for lower electronic states (122 atoms): 71 s on one H200.", "r²SCAN+rVV10 force constants by finite differences in our DFT code, 4 runs (116 to 122 atoms): 317 to 1,216 s each on 16 vCPUs (AMD EPYC, Intel Xeon).", "r²SCAN+rVV10 force constants by finite differences in our DFT code (6 atoms): 136 s on 8 vCPUs (AMD EPYC)."]}